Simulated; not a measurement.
{"formula": "ZrPd9Sn2", "space_group": "P4/mmm", "property": "optical response and colour of a metal", "method": {"name": "r²SCAN", "program": "dft", "known_error": "In our tests on 21 metals, its reflectance near 633 nm missed the measured one by 4 percentage points in the median, but by 19 to 28 in copper, TiN and AuAl₂, and in an earlier test by 38 in VN."}, "notes": ["The spectrum is that of independent particles, without local fields or spin–orbit coupling. The free electrons' damping isn't calculated, but taken as 0.1 eV. The transitions between bands are smeared by 0.1 eV, and their lifetimes, which would smooth peaks and dips, are left out.", "A reflectance is a flat surface's at normal incidence, and the colour is that of its mirror reflection in daylight. They and ε are means over polarisations. The film is free-standing and has that mean ε, and the sunlight is AM1.5G. The sphere is far smaller than the wavelength, and a value for a range is a mean over photon energy. The dip is the lowest clear local minimum from 390 to 750 nm, and its place is only rough.", "The lowest plasmon is taken as the first energy at which ε₁ rises through zero with an ε₂ under 2, or under 5 if that zero is sharp."], "values": {"unscreened_plasma_energy_of_free_electrons_eV": 2.9, "least_unscreened_plasma_energy_over_polarisations_eV": 2.66, "polarisation_of_plasmon_and_onset": "across c", "lowest_plasmon_eV": null, "interband_onset_eV": null, "reflectance_percent": {"450 nm": 58, "550 nm": 65, "633 nm": 60, "650 nm": 60}, "permittivity_at_633_nm": {"ε1": 0.81, "ε2": 31}, "dip_in_reflectance": {"wavelength_nm": 620, "reflectance_percent": 60}, "interband_ε2": {"0.5 eV": 28, "0.75 eV": 40, "1 eV": 43, "1.25 eV": 37, "1.5 eV": 46, "2 eV": 31, "3 eV": 14, "5 eV": 7.0}, "colour_CIELAB": {"L*": 84, "a*": -6, "b*": 4, "C*": 7}, "sunlight_absorbed_by_an_opaque_piece_percent": 39, "daylight_through_a_10_nm_film_percent": 13, "width_of_hyperbolic_range_eV": 0.0, "absorption_of_a_small_sphere_in_water_um2_per_um3": {"400 to 700 nm": 13, "700 to 1350 nm": 3.0}, "mean_interband_ε2_from_800_to_2500_nm": 39}, "structure": {"cell": {"a": 4.004, "c": 11.986}, "sites": [["Zr", "1a", 0, 0, 0], ["Pd", "1c", 0.5, 0.5, 0], ["Pd", "2e", 0, 0.5, 0.5], ["Pd", "2h", 0.5, 0.5, 0.3333], ["Pd", "4i", 0, 0.5, 0.1646], ["Sn", "2g", 0, 0, 0.3339]], "relaxed_in": "r²SCAN", "starting_structure": "a calculated one from the Alexandria database"}, "ground_state": {"method": "r²SCAN", "program": "dft", "energy_above_hull_meV_per_atom": 0, "magnetic_order": "none"}, "notes_on_the_results": {"notes": ["The free electrons' plasma energy is 2.90 eV (3.0 across c and 2.7 along c). The plasmon is given for light polarised across c, where the crystal conducts best. That polarisation's ε₁ first rises through zero at 0.38 eV, but with an ε₂ of 39 that is too damped to count as a plasmon. That polarisation has no plasmon up to 24 eV.", "Up to 8 eV, the mean ε₂ of the transitions between bands has local peaks of 45 at 0.9 eV and 46 at 1.5 eV. For light polarised across c, the ε₂ of the transitions between bands is already over 1 at 0.3 eV, the lowest energy that is looked at, so no onset is given.", "At 633 nm, by axis, ε is −1.5 + 32i across c and 5.4 + 29i along c. Depending on the polarisation, it reflects 62% across c and 57% along c, a contrast of 4 points by the unrounded values.", "The absorption of a small sphere of it in water has no strong, clear peak between 0.5 and 5 eV, but rises to 74 μm² per μm³ by 5 eV. The sphere's plasmon needs ε₁ near −3.5 and a small ε₂.", "From 1.67 eV to 2.19 eV, ε₁ is negative for one polarisation and positive for another. But to count as hyperbolic it has to be larger in size than ε₂ in both, and no such range is 0.05 eV wide. Within that stretch it comes nearest at 1.76 eV, where ε is −3.2 + 38i across c and 2.8 + 32i along c."]}, "run_times": {"this_property": ["r²SCAN single point with independent-particle optics (12 atoms, 324 k-points, 162-point k-mesh for the optics, 211 bands, k·p interpolation between the k-points): 3.0 min on 4 vCPUs (AMD EPYC)."]}}